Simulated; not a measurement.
{"material": "Cu(001) on Li₃PO₄(110) (lithiophosphate structure)", "family": "metal films on oxides and halides", "design": {"metal": "Cu(001)", "substrate": "Li3PO4(110)"}, "interface": "Cu(001) on Li₃PO₄(110) (lithiophosphate structure)", "metal_structure": "fcc", "model": "A clean film on a clean face, at 0 K. It is strained to a common cell with at least six of its atoms to a layer, and never to a smaller one or a multiple of that, even where the two lattices match, so it usually meets the face at many different sites. The work of adhesion is the work to part them, or twice the metal's surface energy if that is less. The contact angle follows from it by the Young–Dupré equation.", "method": "r²SCAN+rVV10 with PAW at 450 eV, in the DFT code. The learned potential PET-MAD searched for the face's reconstruction and the film's placing, and DFT relaxed the lowest that it found, with the ceramic's lower half held and the film's outer layers rigid. There is no dipole correction. Each material's crystal and surface energy, and an insulator's band edges, were calculated once beforehand, and aren't among this design's timed runs.", "check_against_measurements": {"summary": "The work of adhesion was compared with published wetting, mostly read at second hand (Harding 1970, Ogino 1973, Li 1992, Gladkikh 2015, and others). Nearly all is of liquid drops, whose works were divided by 0.78, the median ratio of the liquids' measured tensions to the calculated surface energies. On 46 pairs, changes were 0.73 J/m² off, against 0.84 for predicting none, but changes of substrate alone were no better than predicting none, and Fe, Co and Ni on silica came out about 1 J/m² too low. So the least change is supported only for a change of metal. A single contact angle, fitted to all pairs, does better, at 0.60. Pairs that reacted in the laboratory were left out, though some are allowed here, such as Ti on MgO. The angle was not scored, and the height and the barrier are unchecked. Three pairs that were found later, on Y₂O₃ and BaTiO₃, were missed by 0.4 to 0.6 J/m², and leave those figures nearly as they are. Only 16 of the listed crystals were compared, so the rest are unchecked, as are films of Sb, Bi and compounds.", "properties": {"work of adhesion": {"bar": "missed, with an error in a change of 0.73 J/m² where at most 0.45 was allowed, and 73% of signs right where 80% were needed", "least_change_taken_as_resolved": "0.8 J/m²"}}, "failed": {"a work of adhesion's change between two substrates": "an error in a change of 0.68 J/m², against a bar of 0.45 and 0.60 for predicting no change"}}, "work_of_adhesion_J_per_m2": 0.55, "work_to_part_J_per_m2": 0.55, "work_to_part_before_sides_relax_J_per_m2": 0.65, "work_to_part_by_PET_MAD_J_per_m2": 0.33, "given_back_as_sides_relax_J_per_m2": {"film": 0.07, "ceramic": 0.03}, "contact_angle_degrees": 137, "metal_surface_energy_J_per_m2": 2.02, "ceramic_surface_energy_mean_of_both_faces_J_per_m2": 0.68, "first_layer_above_highest_ceramic_atom_angstrom": 2.23, "first_layer_to_nearest_ceramic_atom": {"Cu–Li": {"least_angstrom": 2.5, "mean_angstrom": 2.89, "film_atoms": 6, "film_atoms_near_the_least": 3, "near_means_within_angstrom": 0.35}, "Cu–O": {"least_angstrom": 2.11, "mean_angstrom": 3.05, "film_atoms": 6, "film_atoms_near_the_least": 1, "near_means_within_angstrom": 0.35}, "Cu–P": {"least_angstrom": 3.32, "mean_angstrom": 3.95, "film_atoms": 6, "film_atoms_near_the_least": 1, "near_means_within_angstrom": 0.35}}, "in_the_top_angstrom_of_a_cell_of_the_bare_face": "3 Li and 3 O", "area_angstrom2": 38.4, "film_principal_strains": [0.0562, -0.044], "angle_as_laid_between_film_shortest_in_plane_bond_and_face_shortest_repeat_degrees": 0.0, "k_mesh": [5, 3, 1], "electron_barrier_with_HSE06_edges_eV": 4.26, "ceramic_HSE06_gap_on_its_mesh_eV": 8.09, "barrier_range_over_the_middle_atoms_eV": 0.18, "barrier_definition": "The bulk's HSE06 conduction edge, lined up on the electrostatic potential at the slab's middle atoms, less the slab's r²SCAN+rVV10 Fermi level. The range is the span of those atoms' line-ups. That span is between single sites of a thin, relaxed slab, and isn't the mean's error. In 173 test designs the innermost atoms alone moved the mean by at most about 0.25 eV.", "bulk_HSE06_and_r2SCAN_edges_seconds_on_16_CPUs": 37, "crystals": ["Li₃PO₄ is indexed in Pmn21, with a = 6.056 Å, b = 5.193 Å, c = 4.814 Å, as DFT relaxed it. It started from the Crystallography Open Database's entry 9012500, which PET-MAD relaxed first."], "structure_relaxed_by_PET_MAD": {"cell_angstrom": [[0.0, 4.814, 0.0], [-7.978, 0.0, 0.0], [0.0, 0.0, 29.306]], "elements": ["Li", "O", "Li", "O", "Li", "O", "P", "O", "O", "P", "O", "Li", "O", "Li", "O", "Li", "Li", "O", "Li", "O", "Li", "O", "P", "O", "O", "P", "O", "Li", "O", "Li", "O", "Li", "Li", "O", "Li", "O", "Li", "O", "P", "O", "O", "P", "O", "Li", "O", "Li", "O", "Li", "Cu", "Cu", "Cu", "Cu", "Cu", "Cu", "Cu", "Cu", "Cu", "Cu", "Cu", "Cu", "Cu", "Cu", "Cu", "Cu", "Cu", "Cu", "Cu", "Cu", "Cu", "Cu", "Cu", "Cu"], "positions_angstrom": [[-0.429, 2.362, 5.5], [-0.697, 0.496, 5.542], [-6.888, 4.764, 5.764], [-6.638, 2.904, 5.896], [-3.347, 2.373, 6.387], [-3.081, 0.528, 6.429], [-1.663, 4.804, 6.629], [-1.699, 3.248, 6.589], [-6.134, 0.833, 7.226], [-6.155, 2.376, 7.259], [-4.726, 2.889, 7.559], [-4.468, 0.008, 7.633], [-1.143, 0.432, 8.03], [-1.027, 2.416, 8.252], [-7.118, 2.849, 8.376], [-7.283, 0.006, 8.583], [-3.927, 2.405, 9.32], [-4.097, 0.448, 9.508], [-2.206, 4.809, 9.596], [-2.061, 2.87, 9.834], [-6.733, 2.399, 10.225], [-6.485, 0.468, 10.342], [-5.052, 4.768, 10.616], [-5.071, 3.226, 10.638], [-1.554, 0.819, 11.195], [-1.575, 2.36, 11.211], [-0.143, 2.876, 11.497], [-7.872, 4.807, 11.6], [-4.568, 0.464, 11.999], [-4.405, 2.397, 12.21], [-2.528, 2.851, 12.327], [-2.707, 4.808, 12.509], [-7.322, 2.41, 13.234], [-7.49, 0.45, 13.484], [-5.59, -0.006, 13.541], [-5.467, 2.852, 13.792], [-2.141, 2.404, 14.188], [-1.914, 0.466, 14.293], [-0.487, 4.773, 14.578], [-0.48, 3.233, 14.61], [-4.912, 0.827, 15.184], [-4.924, 2.372, 15.159], [-3.523, 2.918, 15.412], [-3.254, 4.78, 15.559], [-7.979, 0.491, 15.956], [-7.748, 2.36, 16.097], [-5.906, 2.885, 16.261], [-6.196, 4.765, 16.241], [-8.326, 5.305, 18.312], [-5.609, 5.318, 18.631], [-10.996, 5.311, 18.532], [-8.352, 7.721, 18.591], [-5.679, 7.716, 18.342], [-10.93, 7.719, 18.442], [-9.641, 6.503, 20.225], [-6.993, 6.518, 20.215], [-4.311, 6.544, 20.236], [-9.645, 4.122, 20.23], [-6.986, 4.11, 20.215], [-4.317, 4.083, 20.228], [-8.312, 5.315, 22.026], [-5.653, 5.315, 22.026], [-10.972, 5.315, 22.026], [-8.312, 7.722, 22.026], [-5.653, 7.722, 22.026], [-10.972, 7.722, 22.026], [-9.642, 6.518, 23.806], [-6.983, 6.518, 23.806], [-4.323, 6.518, 23.806], [-9.642, 4.111, 23.806], [-6.983, 4.111, 23.806], [-4.323, 4.111, 23.806]]}, "structure_relaxed_by_DFT": {"cell_angstrom": [[0.0, 4.814, 0.0], [-7.978, 0.0, 0.0], [0.0, 0.0, 29.306]], "elements": ["Li", "O", "Li", "O", "Li", "O", "P", "O", "O", "P", "O", "Li", "O", "Li", "O", "Li", "Li", "O", "Li", "O", "Li", "O", "P", "O", "O", "P", "O", "Li", "O", "Li", "O", "Li", "Li", "O", "Li", "O", "Li", "O", "P", "O", "O", "P", "O", "Li", "O", "Li", "O", "Li", "Cu", "Cu", "Cu", "Cu", "Cu", "Cu", "Cu", "Cu", "Cu", "Cu", "Cu", "Cu", "Cu", "Cu", "Cu", "Cu", "Cu", "Cu", "Cu", "Cu", "Cu", "Cu", "Cu", "Cu"], "positions_angstrom": [[-0.429, 2.362, 5.5], [-0.697, 0.496, 5.542], [-6.888, 4.764, 5.764], [-6.638, 2.904, 5.896], [-3.347, 2.373, 6.387], [-3.081, 0.528, 6.429], [-1.663, 4.804, 6.629], [-1.699, 3.248, 6.589], [-6.134, 0.833, 7.226], [-6.155, 2.376, 7.259], [-4.726, 2.889, 7.559], [-4.468, 0.008, 7.633], [-1.143, 0.432, 8.03], [-1.027, 2.416, 8.252], [-7.118, 2.849, 8.376], [-7.283, 0.006, 8.583], [-3.927, 2.405, 9.32], [-4.097, 0.448, 9.508], [-2.206, 4.809, 9.596], [-2.061, 2.87, 9.834], [-6.733, 2.399, 10.225], [-6.485, 0.468, 10.342], [-5.052, 4.768, 10.616], [-5.071, 3.226, 10.638], [-1.556, 0.814, 11.191], [-1.575, 2.357, 11.21], [-0.142, 2.872, 11.489], [-7.874, 4.801, 11.599], [-4.564, 0.465, 11.996], [-4.406, 2.397, 12.216], [-2.526, 2.849, 12.326], [-2.704, 4.805, 12.522], [-7.316, 2.399, 13.236], [-7.487, 0.437, 13.454], [-5.588, -0.007, 13.548], [-5.465, 2.847, 13.785], [-2.136, 2.397, 14.198], [-1.904, 0.46, 14.288], [-0.473, 4.767, 14.565], [-0.471, 3.225, 14.598], [-4.898, 0.822, 15.173], [-4.92, 2.369, 15.156], [-3.518, 2.917, 15.399], [-3.236, 4.777, 15.583], [-7.948, 0.49, 15.926], [-7.754, 2.356, 16.105], [-5.905, 2.878, 16.251], [-6.178, 4.762, 16.253], [-8.334, 5.318, 18.369], [-5.601, 5.33, 18.62], [-10.98, 5.325, 18.521], [-8.371, 7.732, 18.579], [-5.671, 7.727, 18.345], [-10.944, 7.733, 18.437], [-9.65, 6.518, 20.222], [-6.992, 6.529, 20.202], [-4.312, 6.549, 20.224], [-9.652, 4.128, 20.226], [-6.986, 4.117, 20.199], [-4.316, 4.098, 20.216], [-8.314, 5.322, 21.998], [-5.655, 5.322, 21.998], [-10.974, 5.322, 21.998], [-8.314, 7.729, 21.998], [-5.655, 7.729, 21.998], [-10.974, 7.729, 21.998], [-9.644, 6.526, 23.778], [-6.985, 6.526, 23.778], [-4.325, 6.526, 23.778], [-9.644, 4.119, 23.778], [-6.985, 4.119, 23.778], [-4.325, 4.119, 23.778]]}, "run_times": ["search of a film's placings with PET-MAD (72 atoms): 62 s on 16 vCPUs (Intel Xeon).", "r²SCAN+rVV10 relaxation of a slab, 5 runs (24 to 72 atoms): 21 to 129 s each on 16 vCPUs (AMD EPYC, Intel Xeon).", "r²SCAN+rVV10 levels of a slab (72 atoms): 62 s on 16 vCPUs (AMD EPYC)."]}